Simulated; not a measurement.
{"formula": "C14S4F8", "space_group": "P2_1/c", "property": "Bader charges", "method": {"name": "r²SCAN+rVV10, with Bader's analysis of the density", "program": "our DFT code", "known_error": "In our tests on over 100 crystals, our DFT code's and VASP's mean charges of an element differed by 0.01 e in the median, and by about 0.3 e at most, in perchlorates, where our DFT code's match a calculation with all the electrons."}, "notes": ["Sites are numbered by element in the order of the structure's list, and are given only where an element's atoms differ by 0.05 e or more.", "A Bader charge is not an oxidation state: in a salt it's usually smaller, and in an alloy it also counts how the atoms share the space.", "Our own script averages the atoms' charges, and gives any maximum of the density on a bond between two like atoms of a non-metal or metalloid to those atoms.", "The remaining notes are on the crystal's structure and ground state.", "In a crystal of molecules, the gap in r²SCAN+rVV10 was typically 35 to 45% narrower than by G₀W₀ in our tests."], "structure": {"cell": {"a": 12.343, "b": 3.867, "c": 14.665, "beta": 98.49}, "sites": [["C", "4e", 0.0185, 0.0115, 0.4592], ["C", "4e", 0.1875, 0.507, 0.1296], ["C", "4e", 0.226, 0.0161, 0.5447], ["C", "4e", 0.2526, 0.6633, 0.2035], ["C", "4e", 0.3285, 0.6182, 0.0361], ["C", "4e", 0.3554, 0.7071, 0.6947], ["C", "4e", 0.3935, 0.7285, 0.6105], ["S", "4e", 0.0561, 0.1445, 0.6438], ["S", "4e", 0.1452, 0.198, 0.4473], ["F", "4e", 0.2172, 0.6969, 0.2845], ["F", "4e", 0.3662, 0.6058, 0.9557], ["F", "4e", 0.4157, 0.5546, 0.766], ["F", "4e", 0.4901, 0.5946, 0.6009]], "relaxed_in": "r²SCAN+rVV10", "starting_structure": "a measured one from the Crystallography Open Database"}, "values": {"mean_charges_e": {"C": 0.3, "S": 0.27, "F": -0.66}, "charges_of_unlike_sites_e": {"C1": -0.25, "C2": -0.09, "C3": -0.09, "C4": 0.62, "C5": 0.62, "C6": 0.65, "C7": 0.66}, "mean_basin_volumes_Å3": {"C": 8.6, "S": 24.4, "F": 15.3}}, "ground_state": {"method": "r²SCAN+rVV10", "program": "our DFT code", "energy_above_hull_meV_per_atom": 339, "magnetic_order": "none"}, "notes_on_the_results": {"notes": ["The remaining notes are on the crystal's structure and ground state.", "Its volume ends 5% smaller than in the measured structure from which it began. The calculation leaves out thermal and zero-point expansion."]}, "run_times": {"this_property": ["Our DFT code, r²SCAN+rVV10 single point with Bader charges (52 atoms, 60 k-points): 65 s on 16 vCPUs (Intel Xeon)."]}}